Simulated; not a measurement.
{"formula": "ZnC2O4·4H2O", "space_group": "P3_121", "property": "spin–orbit splittings at the band edges", "method": {"name": "r²SCAN with spin–orbit coupling", "program": "dft", "known_error": "In our tests on 11 semiconductors with no atom heavier than tellurium, r²SCAN's split-off energies were typically 5% under the measured ones (in Carrier and Wei, arXiv:cond-mat/0403409), while its gaps are usually too narrow, and its spin splittings have had only one test against measurement (Sakano et al., arXiv:1205.3005)."}, "notes": ["The bands, and so the gap, were made self-consistent with spin–orbit coupling, with no atom moved.", "The remaining notes are on the crystal's structure and ground state.", "The gap in r²SCAN+rVV10 is typically 20 to 30% too narrow, by our tests."], "caution": "The crystal's structure or ground state is in some doubt; see the notes after the results.", "structure": {"cell": {"a": 7.239, "c": 11.733}, "sites": [["Zn", "3a", 0.3029, 0, "1/3"], ["H", "6c", 0.0159, 0.4719, 0.2887], ["H", "6c", 0.0094, 0.2547, 0.2882], ["H", "6c", 0.1391, 0.5217, 0.8556], ["H", "6c", 0.2027, 0.6952, 0.754], ["C", "3b", 0.7483, 0, "5/6"], ["C", "3b", 0.9632, 0, "5/6"], ["O", "6c", -0.0658, 0.3256, 0.3178], ["O", "6c", 0.0241, 0.8919, 0.4365], ["O", "6c", 0.1245, 0.7305, 0.2343], ["O", "6c", 0.1096, 0.5459, 0.7781]], "relaxed_in": "r²SCAN+rVV10", "starting_structure": "a measured one from the Crystallography Open Database"}, "values": {"r²SCAN_gap_without_the_coupling_eV": 3.71, "r²SCAN_gap_with_the_coupling_eV": 3.71, "valence_top_at": "A", "conduction_bottom_at": "Γ", "valence_spin_splitting_meV": 0, "valence_spin_splitting_coefficient_α_eV_Å": "under 0.05", "conduction_spin_splitting_meV": 0, "conduction_spin_splitting_coefficient_α_eV_Å": "under 0.05"}, "ground_state": {"method": "r²SCAN+rVV10", "program": "dft", "energy_above_hull_meV_per_atom": 41, "magnetic_order": "none"}, "notes_on_the_results": {"notes": ["Without the coupling, the conduction edge at Γ has three levels within 288 meV. With it, the second pair of levels there lies 288 meV higher than the first, and the third 288 meV higher. The closest fit to one threefold level has a split-off energy of under 1 meV. That doesn't count as a value, since unrelated levels can fit so small an energy by chance.", "Without the coupling, the valence edge isn't a threefold level that lies clear of the other bands, so it gets no split-off energy.", "Spins at the valence edge: the band's two branches lie within 1 meV of each other. Near A they have no splitting that is linear in k, or one with a coefficient under 0.05 eV Å. The fit gives about 0.005, which is too small to be resolved here.", "Spins at the conduction edge: the band's two branches lie within 1 meV of each other. Near Γ they have no splitting that is linear in k, or one with a coefficient under 0.05 eV Å.", "The remaining notes are on the crystal's structure and ground state.", "The crystal's relaxation moved far from the starting structure.", "Its volume ends 8% smaller than in the measured structure from which it began. The calculation leaves out thermal and zero-point expansion."]}, "run_times": {"this_property": ["r²SCAN single point, 2 runs (57 atoms): 11 s (36 k-points) and 15 s (100 k-points) on 16 vCPUs (AMD EPYC).", "r²SCAN single point with band energies, 2 runs (57 atoms, 36 k-points): 19 s (bands at 24 k-points) and 35 s (bands at 17 k-points) on 16 vCPUs.", "r²SCAN+SOC single point with band energies (57 atoms, 36 k-points, with a search for the band edges over many further k-points): 1.9 min on 16 vCPUs (AMD EPYC).", "Together these used 51 vCPU-minutes."]}}